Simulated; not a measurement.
{"formula": "(N2H5)(H2PO4)", "space_group": "P2_12_12_1", "property": "orbital make-up of the electronic states", "method": {"name": "r²SCAN+rVV10, with Löwdin's projections of the states", "program": "our DFT code", "known_error": "In our tests on 61 crystals, our DFT code and VASP agreed within 0.05 eV on a centre and 1 point on a share nine times in ten, but another choice of orbitals often changes a share by 10 to 60% of itself, and typically moves a centre by 0.1 eV, or by 0.3 for an early metal's d and 0.7 for a metal's p."}, "notes": ["Our DFT code projects the states on free atoms' orbitals, made orthogonal by Löwdin's method, and our own script averages over energy, so counts and shares are approximate.", "A shell's centre is the mean energy of the middle 80% of its filled states, over all its element's atoms, and its marks are the means around their 10% and 90% points. Its count includes its share of the bonds, so a formally empty shell has one too.", "What a shell has below the lowest energy that is counted, as in the 2s bands of N, O and F, is left out, so its count can be short.", "Energies are from the valence-band top, and states are counted down to −12 eV. A shell may have gaps between its marks, so its centre is a mean and needn't be a level. Weight in a distant band can pull a mark far out, and the centre too.", "The shares of the highest filled and the lowest empty state are means over any states that are degenerate with them. Those within 0.3 eV can differ, since a flatter band nearby can outweigh that state.", "The remaining notes are on the crystal's structure and ground state.", "In a crystal of molecules, the gap in r²SCAN+rVV10 was typically 35 to 45% narrower than by G₀W₀ in our tests."], "caution": "Some of these results are doubtful; see the notes after them.", "structure": {"cell": {"a": 5.577, "b": 7.738, "c": 10.419}, "sites": [["P", "4a", 0.0927, 0.1845, 0.1512], ["O", "4a", 0.1378, 0.0761, 0.2758], ["O", "4a", 0.1904, 0.6885, 0.3598], ["O", "4a", 0.1897, 0.3653, 0.1732], ["O", "4a", 0.2017, 0.0962, 0.0349], ["N", "4a", 0.0488, 0.6503, 0.9068], ["N", "4a", 0.0943, 0.3058, 0.5953], ["H", "4a", 0.0054, 0.9871, 0.2962], ["H", "4a", 0.02, 0.9077, 0.917], ["H", "4a", 0.0635, 0.0468, 0.5722], ["H", "4a", 0.1375, 0.6304, 0.8204], ["H", "4a", 0.1637, 0.3159, 0.6856], ["H", "4a", 0.1798, 0.6631, 0.9798], ["H", "4a", 0.2452, 0.7739, 0.429]], "relaxed_in": "r²SCAN+rVV10", "starting_structure": "a measured one from the Crystallography Open Database"}, "values": {"filled_shells": {"P 3p": {"electrons_per_atom": 1.1, "centre_eV": -5.01, "lower_mark_eV": -7.7, "upper_mark_eV": -2.3}, "O 2p": {"electrons_per_atom": 5.0, "centre_eV": -2.75, "lower_mark_eV": -7.2, "upper_mark_eV": -0.3}, "N 2p": {"electrons_per_atom": 3.8, "centre_eV": -5.37, "lower_mark_eV": -8.0, "upper_mark_eV": -0.5}, "H 1s": {"electrons_per_atom": 0.4, "centre_eV": -6.56, "lower_mark_eV": -8.3, "upper_mark_eV": -3.3}}, "shares_within_0.3_eV_of_the_valence_band_top_percent": {"O 2p": 74, "N 2p": 22, "H 1s": 1, "the rest": 3}, "shares_within_0.3_eV_of_the_conduction_band_bottom_percent": {"H 1s": 45, "N 2p": 5, "O 2p": 2, "the rest": 47}, "shares_of_the_highest_filled_state_percent": {"O 2p": 74, "N 2p": 22, "H 1s": 1, "the rest": 3}, "shares_of_the_lowest_empty_state_percent": {"H 1s": 47, "N 2p": 4, "O 2p": 2, "the rest": 46}}, "ground_state": {"method": "r²SCAN+rVV10", "program": "our DFT code", "energy_above_hull_meV_per_atom": 106, "magnetic_order": "none"}, "notes_on_the_results": {"notes": ["The rest of the states lies in shells that aren't named, such as most elements' outer s, or in no orbital, as between the atoms. At the conduction-band bottom it is so large that the named shells are a poor description."]}, "run_times": {"this_property": ["Our DFT code, r²SCAN+rVV10 single point with density of states (56 atoms, 60 k-points, 420-point k-mesh for the density of states): 3.1 min on 16 vCPUs (Intel Xeon)."]}}